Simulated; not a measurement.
{"formula": "LaSnSbO6", "space_group": "P312", "property": "Raman spectrum", "method": {"name": "harmonic modes at Γ, from force constants, Born charges and Raman tensors by perturbation theory in r²SCAN, with Placzek's formula for a powder's areas at 532 nm and 300 K, off resonance", "program": "The DFT code, with our own scripts for the modes, their symmetries and their areas", "known_error": "In our tests on 40 insulators, half of 110 measured Raman lines were met within 1.4%, and nine in ten within 7%; the line of largest area was the one that is measured strongest in 8 of 10 crystals (whose spectra we took from memory), and no efficiency was set against a measured one."}, "notes": ["Strongest means of largest area. Widths aren't calculated, and a narrow line may stand taller.", "Only a few kinds of bond are examined in naming a mode's motion, so it may also stretch others.", "Stability away from Γ wasn't calculated.", "The values leave out spin–orbit coupling.", "The remaining notes are on the crystal's structure and ground state.", "The gap in r²SCAN is typically 20 to 30% too narrow, by our tests."], "values": {"lines_allowed_by_symmetry": 11, "strongest_line_cm-1": 671, "strongest_line_percent_of_area": 49, "strongest_line_efficiency_1e-9_per_cm_per_sr": 160, "total_efficiency_1e-9_per_cm_per_sr": 340, "lines": [{"frequency_cm-1": 123, "symmetry": "E", "area_percent_of_strongest": "<1", "kinetic_energy_and_motion": "La 70%"}, {"frequency_cm-1": 216, "symmetry": "E", "area_percent_of_strongest": 26, "kinetic_energy_and_motion": "O 87%"}, {"frequency_cm-1": 284, "symmetry": "E", "area_percent_of_strongest": "<1", "kinetic_energy_and_motion": "O 72%, Sn 28%"}, {"frequency_cm-1": 306, "symmetry": "E", "area_percent_of_strongest": 2, "kinetic_energy_and_motion": "Sb 48%, O 30%, Sn 22%"}, {"frequency_cm-1": 328, "symmetry": "A1", "area_percent_of_strongest": 3, "kinetic_energy_and_motion": "O 100%"}, {"frequency_cm-1": 448, "symmetry": "E", "area_percent_of_strongest": 8, "kinetic_energy_and_motion": "O 95%; stretches Sn–O"}, {"frequency_cm-1": 489, "symmetry": "E", "area_percent_of_strongest": 5, "kinetic_energy_and_motion": "O 93%; stretches Sb–O"}, {"frequency_cm-1": 519, "symmetry": "E", "area_percent_of_strongest": 2, "kinetic_energy_and_motion": "O 96%; stretches Sb–O and Sn–O"}, {"frequency_cm-1": 618, "symmetry": "A1", "area_percent_of_strongest": 11, "kinetic_energy_and_motion": "O 100%; stretches Sn–O"}, {"frequency_cm-1": 627, "symmetry": "E", "area_percent_of_strongest": 47, "kinetic_energy_and_motion": "O 97%; stretches Sb–O"}, {"frequency_cm-1": 671, "symmetry": "A1", "area_percent_of_strongest": 100, "kinetic_energy_and_motion": "O 100%; stretches Sb–O"}], "optical_modes_by_where_symmetry_allows_them": {"Raman": "3A1", "infrared": "5A2", "Raman and infrared": "8E"}, "mean_electronic_permittivity": 3.69}, "structure": {"cell": {"a": 5.343, "c": 5.206}, "sites": [["La", "1a", 0, 0, 0], ["Sn", "1d", "1/3", "2/3", 0.5], ["Sb", "1f", "2/3", "1/3", 0.5], ["O", "6l", 0.3731, 0.0105, 0.2858]], "relaxed_in": "r²SCAN", "starting_structure": "a calculated one, made by putting other elements into a structure from the Materials Project or the Crystallography Open Database and relaxing it with the learned potential PET-OMat"}, "ground_state": {"method": "r²SCAN", "program": "dft", "energy_above_hull_meV_per_atom": 0, "magnetic_order": "none"}, "notes_on_the_results": {"notes": ["In the vibration at 671 cm⁻¹, with the largest move of an atom taken as 0.1 Å, the first-order changes of length include +0.09 Å for Sb–O (1.99 Å long), +0.02 Å for Sn–O (2.07 Å long) and −0.09 Å for La–O (2.47 Å long).", "Polar modes are given at their transverse frequencies, with only the Raman area that is scattered within about 15 cm⁻¹ of those. Their longitudinal and oblique waves scatter at other frequencies, up to 682 cm⁻¹, and are left out of the lines, the total and the shares."]}, "run_times": {"this_property": ["r²SCAN DFPT Γ-point phonons, permittivity and Born charges with their ground state (9 atoms, 81 k-points, further k-points of its own for the field's response): 61 s on 4 vCPUs (Intel Xeon Platinum 8488C).", "r²SCAN DFPT Raman tensors and χ⁽²⁾ with their ground state (9 atoms, 3×3×3 k-mesh, 4×4×4 k-mesh for the density and further k-points of its own for the field's response): 6 s on one H100 GPU.", "Together these used 4.1 vCPU-minutes and 6 s of an H100."]}}